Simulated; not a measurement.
{"formula": "Ti3RuO8", "space_group": "Immm", "property": "orbital make-up of the electronic states", "method": {"name": "r²SCAN, with Löwdin's projections of the states", "program": "our DFT code", "known_error": "In our tests on 61 crystals, our DFT code and VASP agreed within 0.05 eV on a centre and 1 point on a share nine times in ten, but another choice of orbitals often changes a share by 10 to 60% of itself, and typically moves a centre by 0.1 eV, or by 0.3 for an early metal's d and 0.7 for a metal's p."}, "notes": ["Our DFT code projects the states on free atoms' orbitals, made orthogonal by Löwdin's method, and our own script averages over energy, so counts and shares are approximate.", "A shell's centre is the mean energy of the middle 80% of its filled states, over all its element's atoms, and its marks are the means around their 10% and 90% points. Its count includes its share of the bonds, so a formally empty shell has one too.", "What a shell has below the lowest energy that is counted, as in the 2s bands of N, O and F, is left out, so its count can be short.", "Energies are from the Fermi level, and states are counted down to −12 eV. A shell may have gaps between its marks, so its centre is a mean and needn't be a level. Weight in a distant band can pull a mark far out, and the centre too.", "Densities of states are of both spins, and are converged to about 5%, except beside narrow peaks and in dips. Those at the Fermi level are averaged over about 0.1 eV, so beside a steep edge they take in its tail.", "The rest of the states lies in shells that aren't named, such as most elements' outer s, or in no orbital, as between the atoms. Most metals' empty p shells aren't projected on, so their neighbours' counts and shares take in part of that weight.", "The remaining notes are on the crystal's structure and ground state.", "Without a U, r²SCAN can turn an insulating oxide or halide with moments into a metal.", "r²SCAN can give a metal moments that are too large, or that the real one lacks, and can choose the wrong order."], "caution": "The crystal's structure or ground state is in some doubt; see the notes after the results.", "structure": {"cell": {"a": 5.95, "b": 6.478, "c": 6.536}, "sites": [["Ti", "2a", 0, 0, 0], ["Ti", "4f", 0.2461, 0.5, 0], ["Ru", "2b", 0, 0.5, 0.5], ["O", "4g", 0, 0.3064, 0], ["O", "4h", 0, 0.1983, 0.5], ["O", "8m", 0.2426, 0, 0.1994]], "relaxed_in": "r²SCAN", "starting_structure": "an ordered model of a disordered alloy, made by putting other elements into a structure from the Materials Project or the Crystallography Open Database and relaxing it with the learned potential PET-OMat"}, "values": {"filled_shells": {"Ti 3d": {"electrons_per_atom": 1.9, "centre_eV": -5.19, "lower_mark_eV": -6.8, "upper_mark_eV": -2.8}, "Ru 4d": {"electrons_per_atom": 5.8, "centre_eV": -3.97, "lower_mark_eV": -7.1, "upper_mark_eV": -0.7}, "O 2p": {"electrons_per_atom": 4.9, "centre_eV": -4.48, "lower_mark_eV": -6.7, "upper_mark_eV": -2.4}}, "states_at_the_fermi_level_per_eV_per_atom": 0.049, "mean_states_per_eV_per_atom_in_ranges_from_the_fermi_level": {"−1.5 to 0 eV": 0.21, "−0.3 to 0 eV": 0.065, "0 to 0.3 eV": 0.2, "0 to 1.5 eV": 0.36}, "shares_at_the_fermi_level_percent": {"Ru 4d": 62, "O 2p": 21, "Ti 3d": 16, "the rest": 1}, "states_at_the_fermi_level_per_eV_per_atom_of_its_element": {"Ti 3d": 0.031, "Ru 4d": 0.36, "O 2p": 0.016}}, "ground_state": {"method": "r²SCAN", "program": "our DFT code", "energy_above_hull_meV_per_atom": 46, "magnetic_order": "antiferromagnetic"}, "notes_on_the_results": {"notes": ["Within 1.5 eV of the Fermi level the density of states, per eV and atom and averaged over about 0.1 eV, is highest (0.97) at the upper end of that range. Within 1.5 eV of the Fermi level it is lowest (0.045) at −0.05 eV.", "The remaining notes are on the crystal's structure and ground state.", "The ground state leaves out spin–orbit coupling, which is strong on Ru, and can change or remove the moments, and with them the order and any gap."]}, "run_times": {"this_property": ["Our DFT code, r²SCAN single point with density of states (24 atoms, 6×6×6 k-mesh, 1,100-point k-mesh for the density of states, spin-polarised): 89 s on 16 vCPUs (AMD EPYC)."]}}